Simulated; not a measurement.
{"formula": "W3O6(P2O7)", "space_group": "P2_1/m", "property": "magnetic ground state among collinear orders", "method": {"name": "r²SCAN+U (U = 3 eV on W)", "program": "dft", "known_error": "On oxides and halides with a U in our tests, it told rightly whether a magnet has a net moment or is an antiferromagnet in 158 of 184, missed measured ordered moments by 0.3 μB on average, and gave an order to 10 of 11 that really have none. Its competing phases and elements may have used one too. Put on one zero, their energies agreed within 0.13 meV per atom in nine of ten, but about one magnetic run in fifty ended in another state."}, "notes": ["The moments are spins alone, and a site's is that within a sphere whose radius is about 0.4 of its atom's shortest bond. That holds only a third to three quarters of a 4d or 5d ion's spin.", "A label such as W4 counts that element's sites, in the structure's order.", "The polarisation is averaged over about 0.1 eV.", "With a U, an order of the d orbitals can distort a crystal far more than it really does."], "caution": "Some of these results are doubtful; see the notes after them.", "values": {"magnetic_order": "ferrimagnetic", "kind_of_order_is_decided_in_this_method": false, "net_moment_μB_per_formula_unit": 0.84, "magnetisation_T": 0.039, "site_moments_μB": {"W4": [0.77, -0.77], "W1": [0.48, 0.4], "W5": [0.08, -0.08], "W2": [0.36, 0.31], "W6": 0.09, "W3": [0.2, -0.14], "O8": [0.05, -0.05], "O3": -0.11, "O18": [0.07, -0.07], "O11": [-0.08, -0.11], "O16": [0.08, -0.08], "O13": -0.04}, "spin_polarisation_at_fermi_level_percent": 44, "list_of_orders": [{"order": "spins opposed in none of the W–W pairs at 3.75 Å, none at 5.35 Å, none at 5.39 Å and all at 5.98 Å (0.3 μB on only 2/3 of the W)", "energy_meV_per_magnetic_atom": -28}, {"order": "parallel spins (0.3 μB on only 2/3 of the W)", "energy_meV_per_magnetic_atom": -22}, {"order": "spins opposed in 1/9 of the W–W pairs at 3.75 Å, none at 5.35 Å, half at 5.39 Å and 2/3 at 5.98 Å", "energy_meV_per_magnetic_atom": -18.7}, {"order": "spins opposed in 1/9 of the W–W pairs at 3.75 Å, none at 5.35 Å, 1/3 at 5.39 Å and 1/3 at 5.98 Å", "energy_meV_per_magnetic_atom": -18.1}, {"order": "parallel spins", "energy_meV_per_magnetic_atom": 0}]}, "structure": {"cell": {"a": 12.047, "b": 5.342, "c": 15.583, "beta": 90.1}, "sites": [["W", "2e", 0.0843, 0.25, 0.3661], ["W", "2e", 0.131, 0.25, 0.6041], ["W", "2e", 0.2013, 0.25, 0.8389], ["W", "2e", 0.585, 0.25, 0.1405], ["W", "2e", 0.6279, 0.25, 0.9009], ["W", "2e", 0.7023, 0.25, 0.6617], ["P", "2e", 0.2024, 0.25, 0.0635], ["P", "2e", 0.4815, 0.25, 0.3521], ["P", "2e", 0.7014, 0.25, 0.4378], ["P", "2e", 0.9836, 0.25, 0.1532], ["O", "2e", 0.0423, 0.25, 0.2391], ["O", "2e", 0.0727, 0.25, 0.0783], ["O", "2e", 0.1264, 0.25, 0.4821], ["O", "2e", 0.1574, 0.25, 0.7264], ["O", "2e", 0.2164, 0.25, 0.9675], ["O", "2e", 0.5431, 0.25, 0.2688], ["O", "2e", 0.5706, 0.25, 0.4283], ["O", "2e", 0.6265, 0.25, 0.0164], ["O", "2e", 0.6613, 0.25, 0.7709], ["O", "2e", 0.7235, 0.25, 0.5328], ["O", "4f", 0.0255, 0.0008, 0.6132], ["O", "4f", 0.082, 0.5132, 0.8622], ["O", "4f", 0.1938, 0.5017, 0.3345], ["O", "4f", 0.2475, 0.0126, 0.1038], ["O", "4f", 0.2548, 0.5129, 0.6038], ["O", "4f", 0.3032, 0.0039, 0.8336], ["O", "4f", 0.4145, 0.0134, 0.3673], ["O", "4f", 0.4733, 0.5037, 0.1159]], "relaxed_in": "r²SCAN+U (U = 3 eV on W)", "starting_structure": "a measured one from the Crystallography Open Database"}, "ground_state": {"method": "r²SCAN+U", "program": "dft", "energy_above_hull_meV_per_atom": 11}, "notes_on_the_results": {"notes": ["By their coarse meshes of k-points, the list's energies can be several meV off.", "The crystal's relaxation began in space group Pnma with 72 atoms in the primitive cell, and didn't keep that symmetry.", "The magnetic order is undecided, since the lowest states are too close to rank with confidence. One of them has opposed spins and no net moment, and the values are for another. Spins are parallel out to 5.36 Å, and opposed in all of the W4–W4 pairs at 5.52 Å and in all of the W1–W4 pairs at 6.95 Å. That leaves out the W atoms with smaller moments. The pairs that O bridges at over 140° are W–O–W at 3.72 Å (165°) and 3.75 Å (166 to 175°), all parallel.", "This is the lowest state found from 62 collinear starts. The list's distances and energies, per magnetic atom, are from rougher runs with fewer k-points, on the structure to which parallel spins first relaxed. The order that ends lowest has none at 3.75 Å, none at 5.35 Å, 1/3 at 5.39 Å and half at 5.98 Å opposed. With the two compared states relaxed and with the full k-points, this state lies 83 meV per magnetic atom below the state that is the list's zero. The list leaves out further states, from −13.4 up. The atoms that count as magnetic here are 1/3 of the W.", "This order ends lower than any in the list, after a relaxation that shifts atoms by up to 0.14 Å.", "The electrons with a U may settle in several states, and this is the lowest that a search found in this cell. The orbitals with a U have less symmetry than the starting structure, and the atoms were free to follow.", "The ground state's Fermi level lies about 1.5 eV above a gap of about 1.0 eV, with 8 electrons between them for every 72 atoms.", "A further run with spin–orbit coupling didn't finish.", "The crystal comes out as a metal with its U, which suits insulators: a U favours moments, and an order of charges or orbitals that would open a gap can be missed.", "The ground state leaves out spin–orbit coupling, which is strong on W, and can change or remove the moments, and with them the order and any gap."]}}